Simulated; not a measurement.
{"formula": "Hf6CoSn2", "space_group": "P-62m", "property": "relaxed structure and formation energy", "method": {"name": "r²SCAN", "program": "dft", "known_error": "On alloys and other crystals with few anions or none in our tests, it missed measured formation enthalpies by 0.05 eV per atom and volumes by 1.5% on average. Its competing phases and elements may have used any of our builds. Put on one zero, their energies agreed within 0.13 meV per atom in nine of ten, but about one magnetic run in fifty ended in another state."}, "notes": ["A learned potential took the relaxation's first steps, and DFT finished it. No distortion of lower symmetry was looked for, except any that an order of spins or orbitals brings, so the crystal may be unstable against one.", "The values with spin–orbit coupling rest on a further run, with no atom moved. All the others leave it out.", "The hull is built from a list of measured and predicted phases of these elements, in the same method. Most of those were relaxed by a learned potential and then loosely by DFT, which in a few left the potential's cell as it was.", "In our tests the cohesive energies of 22 transition metals missed by 0.4 eV per atom on average, and a compound carries its elements' errors in proportion.", "The states at the Fermi level are averaged over about 0.1 eV.", "A label such as Hf1 counts that element's sites, in the structure's order.", "The formation energy is relative to hcp Hf, ferromagnetic fcc Co (lower in r²SCAN than its usual form) and grey Sn.", "Our list of phases has no other structure of this formula, so none was compared.", "r²SCAN puts the magnetic metals Cr, Fe and Co too low in energy beside many of their compounds, so one that has been made can seem unstable, most of all where that element is among its competing phases. In our tests, the formation energies of CoSb, Co₂P, Zr₂Co, HfCo₂, FeGe, FeSi and Cr₃Si lay about 0.1 to 0.2 eV per atom above measured ones, but those of Pt's alloys with Cr or Fe (CrPt₃, FePt, FePt₃ and Fe₃Pt) lay about as far below. r²SCAN puts grey tin, the reference for Sn, about 0.1 eV per atom too far below white tin, the metal (against the real difference in Mehl et al., arXiv:2010.07168). So a metal's formation energy can be about 0.1 eV too high for each Sn atom, as our fit to measured intermetallics also finds, with a wide scatter. That changes its energy above the hull only where elemental Sn is a competing phase."], "values": {"formation_energy_eV_per_atom": -0.383, "energy_above_hull_meV_per_atom": 0, "cohesive_energy_eV_per_atom": 5.87, "band_gap_eV": 0.0, "states_at_fermi_level_per_eV_per_atom": 0.64, "unenhanced_sommerfeld_coefficient_mJ_per_K2_per_mol_of_atoms": 1.51, "density_g_per_cm3": 12.28, "volume_Å3_per_atom": 20.54, "magnetic_order": "none", "formation_energy_with_spin_orbit_eV_per_atom": -0.387, "band_gap_with_spin_orbit_eV": 0.0, "states_at_fermi_level_with_spin_orbit_per_eV_per_atom": 0.65, "dimensions_of_bonding": 3, "is_polar": false, "nearest_neighbours_Å": {"Hf–Co": 2.55, "Hf–Sn": 2.98}, "neighbours": {"Hf1": "4 Sn at 2.98 Å, 1 Co at 3.10 Å and 8 Hf (4 at 3.20, 2 at 3.38 and 2 at 3.41 Å)", "Hf2": "2 Co at 2.55 Å (84° apart), 2 Sn at 3.07 Å and 10 Hf at 3.20 to 3.41 Å", "Co": "9 Hf (6 at 2.55 and 3 at 3.10 Å)", "Sn": "9 Hf (6 at 2.98 and 3 at 3.07 Å) and 2 Sn at 3.41 Å"}, "shortest_distances_of_other_pairs_Å": {"Co–Co": 3.41}, "lowest_mixture_of_other_formulas": [{"formula": "Hf5Sn3", "space_group": "P6_3/mcm", "share_of_atoms": 0.593, "formation_energy_eV_per_atom": -0.433, "structure_is_from": "the Materials Project"}, {"formula": "HfCo", "space_group": "Pm-3m", "share_of_atoms": 0.222, "formation_energy_eV_per_atom": -0.412, "structure_is_from": "the Materials Project"}, {"formula": "Hf", "share_of_atoms": 0.185}], "energy_above_that_mixture_meV_per_atom": -34}, "structure": {"cell": {"a": 7.91, "c": 3.412}, "sites": [["Hf", "3f", 0.3916, 0, 0], ["Hf", "3g", 0.7598, 0, 0.5], ["Co", "1a", 0, 0, 0], ["Sn", "2d", "1/3", "2/3", 0.5]], "relaxed_in": "r²SCAN", "before_relaxation": {"source": "a calculated one from the Open Quantum Materials Database", "space_group": "P-62m", "cell": {"a": 7.944, "c": 3.413}, "sites": [["Hf", "3f", 0.3908, 0, 0], ["Hf", "3g", 0.7595, 0, 0.5], ["Co", "1a", 0, 0, 0], ["Sn", "2d", "1/3", "2/3", 0.5]]}}, "notes_on_the_results": {"notes": ["The relaxed crystal is itself among the listed phases, one built by analogy with a form of Zr₆CoSn₂.", "No lower state came from starting with parallel or opposed spins."]}, "run_times": {"relaxation_and_ground_state": ["The learned potential PET-OMat, first guess at the structure, which DFT may not use (9 atoms): 6 s on 4 vCPUs (AMD EPYC).", "r²SCAN single point, 8 runs: from 15 s (9 atoms, 250 k-points, light settings) to 63 s (18 atoms, 5×5×5 k-mesh, spin-polarised, light settings) on 4 vCPUs (AMD EPYC), summing to 4.4 min.", "r²SCAN single point, 2 runs (18 atoms, 180 k-points, spin-polarised, light settings): 68 to 69 s each on 16 vCPUs (AMD EPYC).", "r²SCAN relaxation (9 atoms, 275 k-points, 5 steps): 38 s on 4 vCPUs (AMD EPYC).", "r²SCAN relaxation (9 atoms, 735 k-points, 3 steps): 22 s on 16 vCPUs (AMD EPYC).", "r²SCAN single point with band energies (9 atoms, 300 k-points, bands at 140 k-points): 14 s on 16 vCPUs (AMD EPYC).", "r²SCAN single point with density of states (9 atoms, 144 k-points, 1,152-point k-mesh for the density of states): 45 s on 4 vCPUs (AMD EPYC).", "r²SCAN+SOC single point with density of states (9 atoms, 144 k-points, 1,152-point k-mesh for the density of states): 49 s on 16 vCPUs (AMD EPYC).", "Together these used 83 vCPU-minutes."]}}